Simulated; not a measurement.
{"formula": "Na(N2H4)2(BH4)", "space_group": "Cc", "property": "a calculation that gave no result", "of": {"calculation": "a switching path"}, "method": {"name": "a switching path, for the crystal as relaxed in r²SCAN", "program": "The DFT code for the ground state"}, "notes": ["The remaining notes are on the crystal's structure and ground state.", "The gap in r²SCAN is typically 20 to 30% too narrow, by our tests."], "structure": {"cell": {"a": 6.333, "b": 11.392, "c": 8.457, "beta": 101.6}, "sites": [["Na", "4a", 0, 0.077, 0.0011], ["B", "4a", 0.2232, 0.2515, 0.2496], ["N", "4a", 0.1973, 0.0924, 0.6558], ["N", "4a", 0.2127, 0.434, 0.668], ["N", "4a", 0.2918, 0.4086, 0.837], ["N", "4a", 0.2856, 0.0778, 0.8261], ["H", "4a", 0.0664, 0.2671, 0.14], ["H", "4a", 0.0751, 0.3874, 0.628], ["H", "4a", 0.0739, 0.1505, 0.6486], ["H", "4a", 0.1716, 0.373, 0.8855], ["H", "4a", 0.1712, 0.4797, 0.1619], ["H", "4a", 0.1683, 0.2473, 0.3803], ["H", "4a", 0.3085, 0.1323, 0.6023], ["H", "4a", 0.3119, 0.1597, 0.2255], ["H", "4a", 0.3362, 0.007, 0.3398], ["H", "4a", 0.3474, 0.3331, 0.2513], ["H", "4a", 0.405, 0.3448, 0.8411], ["H", "4a", 0.4192, 0.1293, 0.8564]], "relaxed_in": "r²SCAN", "starting_structure": "a calculated one from the Materials Cloud three-dimensional crystals database, as copied in the data set Massive Atomic Diversity"}, "ground_state": {"method": "r²SCAN", "program": "dft", "energy_above_hull_meV_per_atom": 227, "magnetic_order": "none"}, "notes_on_the_results": {"notes": ["The polarisation would be the change from a reference, a non-polar structure halfway to the reversed crystal, and each one that DFT was given couldn't be relaxed, or changed too far as it relaxed."]}, "run_times": {"this_calculation": ["r²SCAN relaxation, 3 runs (36 atoms): from 19 s (30 k-points, 20 steps) to 45 s (160 k-points, 12 steps) on 16 vCPUs (Intel Xeon), summing to 1.7 min."]}}